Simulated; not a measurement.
{"formula": "V4C3As", "space_group": "P6_3/mmc", "property": "electric field gradients and quadrupole couplings", "method": {"name": "r²SCAN", "program": "dft", "known_error": "In our tests on 74 crystals, 83 quadrupole couplings of various elements lay typically 10% from the measured ones, and within 25% four times in five, though small ones can be far off."}, "notes": ["The gradients are for atoms at rest. Vzz is the tensor's principal value of largest size. A coupling is the size of eQVzz/h, for the isotope's tabulated quadrupole moment Q (Stone, IAEA, INDC(NDS)-0833, 2021). A site's number counts its element's sites in the structure's order."], "structure": {"cell": {"a": 2.995, "c": 21.177}, "sites": [["V", "4e", 0, 0, 0.1624], ["V", "4f", "1/3", "2/3", 0.0576], ["C", "2a", 0, 0, 0], ["C", "4f", "1/3", "2/3", 0.6131], ["As", "2c", "1/3", "2/3", 0.25]], "relaxed_in": "r²SCAN", "starting_structure": "a calculated one from the Open Quantum Materials Database"}, "values": {"sites": {"V1": {"Vzz_1e21_V_per_m2": 1.8, "asymmetry": 0.0, "isotope": "51V", "quadrupole_coupling_size_MHz": 2.27, "highest_NQR_line_MHz": 0.485}, "V2": {"Vzz_1e21_V_per_m2": -0.55, "asymmetry": 0.0, "isotope": "51V", "quadrupole_coupling_size_MHz": 0.697, "highest_NQR_line_MHz": 0.149}, "C1": {"Vzz_1e21_V_per_m2": -0.14, "asymmetry": 0.0}, "C2": {"Vzz_1e21_V_per_m2": 0.27, "asymmetry": 0.0}, "As": {"Vzz_1e21_V_per_m2": -10.7, "asymmetry": 0.0, "Vzz_axis": "along c", "isotope": "75As", "quadrupole_coupling_size_MHz": 80.4, "highest_NQR_line_MHz": 40.2}}}, "ground_state": {"method": "r²SCAN", "program": "dft", "energy_above_hull_meV_per_atom": 66, "magnetic_order": "none"}, "notes_on_the_results": {"notes": ["By Löwdin's projections, As's p orbital along the axis of Vzz holds 1.34 electrons, and the two across it 1.17 each on average. These counts move charge from anions to cations, so they compare only between sites with like neighbours, and to about 0.03 electron. In our tests an imbalance of under 0.2 electron followed the gradient poorly.", "At V1, V2, C1 and C2, a coarser mesh of k-points may change the gradient by up to a quarter, or by 0.04 × 10²¹ V/m² where it is small."]}, "run_times": {"this_property": ["r²SCAN single point with electric field gradients (16 atoms, 1,323 k-points): 9 s on 16 vCPUs (Intel Xeon).", "r²SCAN single point with electric field gradients (16 atoms, 867 k-points): 38 s on 4 vCPUs (Intel Xeon).", "r²SCAN single point (16 atoms, 867 k-points): 52 s on 4 vCPUs (Intel Xeon).", "Together these used 8.4 vCPU-minutes."]}}